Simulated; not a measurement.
{"formula": "Ba3YAs3", "space_group": "P2_1/c", "property": "electric field gradients and quadrupole couplings", "method": {"name": "r²SCAN+rVV10", "program": "dft", "known_error": "In our tests on 74 crystals, 83 quadrupole couplings of various elements lay typically 10% from the measured ones, and within 25% four times in five, though small ones can be far off."}, "notes": ["The gradients are for atoms at rest. Vzz is the tensor's principal value of largest size. A coupling is the size of eQVzz/h, for the isotope's tabulated quadrupole moment Q (Stone, IAEA, INDC(NDS)-0833, 2021). A site's number counts its element's sites in the structure's order.", "The remaining notes are on the crystal's structure and ground state.", "The gap in r²SCAN+rVV10 is typically 20 to 30% too narrow, by our tests."], "caution": "Some of these results are doubtful; see the notes after them.", "values": {"sites": {"Ba1": {"Vzz_1e21_V_per_m2": 4.79, "asymmetry": 0.8, "isotope": "137Ba", "quadrupole_coupling_size_MHz": 27.3, "highest_NQR_line_MHz": 15.1}, "Ba2": {"Vzz_1e21_V_per_m2": 7.29, "asymmetry": 0.73, "isotope": "137Ba", "quadrupole_coupling_size_MHz": 41.6, "highest_NQR_line_MHz": 22.6}, "Ba3": {"Vzz_1e21_V_per_m2": -4.51, "asymmetry": 0.38, "isotope": "137Ba", "quadrupole_coupling_size_MHz": 25.7, "highest_NQR_line_MHz": 13.2}, "Y": {"Vzz_1e21_V_per_m2": 5.95, "asymmetry": 0.44}, "As1": {"Vzz_1e21_V_per_m2": 7.82, "asymmetry": 0.38, "Vzz_axis": "at 89° to its shortest bond (to Y)", "isotope": "75As", "quadrupole_coupling_size_MHz": 58.8, "highest_NQR_line_MHz": 30.1}, "As2": {"Vzz_1e21_V_per_m2": -7.76, "asymmetry": 0.74, "Vzz_axis": "at 14° to its shortest bond (to Y)", "isotope": "75As", "quadrupole_coupling_size_MHz": 58.4, "highest_NQR_line_MHz": 31.8}, "As3": {"Vzz_1e21_V_per_m2": -9.4, "asymmetry": 0.34, "Vzz_axis": "towards a neighbouring Y", "isotope": "75As", "quadrupole_coupling_size_MHz": 70.7, "highest_NQR_line_MHz": 36.0}}}, "structure": {"cell": {"a": 9.507, "b": 8.279, "c": 13.18, "beta": 94.72}, "sites": [["Ba", "4e", 0.0818, 0.1585, 0.1338], ["Ba", "4e", 0.3313, 0.7345, 0.796], ["Ba", "4e", 0.3969, 0.2318, 0.9221], ["Y", "4e", 0.1648, 0.594, 0.0569], ["As", "4e", 0.0999, 0.0469, 0.3674], ["As", "4e", 0.2638, 0.6026, 0.5175], ["As", "4e", 0.368, 0.0822, 0.6673]], "relaxed_in": "r²SCAN+rVV10", "starting_structure": "a calculated one from the Alexandria database"}, "ground_state": {"method": "r²SCAN+rVV10", "program": "dft", "energy_above_hull_meV_per_atom": 74, "magnetic_order": "none"}, "notes_on_the_results": {"notes": ["By Löwdin's projections, As1's p orbital along the axis of Vzz holds 1.34 electrons, and the two across it 1.38 each on average; As2's p orbital along the axis of Vzz holds 1.39 electrons, and the two across it 1.35 each on average; As3's p orbital along the axis of Vzz holds 1.38 electrons, and the two across it 1.35 each on average. These counts move charge from anions to cations, so they compare only between sites with like neighbours, and to about 0.03 electron. In our tests an imbalance of under 0.2 electron followed the gradient poorly.", "Where the asymmetry is near 1, Vzz's sign and axis say little."]}, "run_times": {"this_property": ["r²SCAN+rVV10 single point with electric field gradients (28 atoms, 36 k-points): 24 s on 16 vCPUs (AMD EPYC).", "r²SCAN+rVV10 single point (28 atoms, 36 k-points): 38 s on 16 vCPUs (AMD EPYC).", "Together these used 17 vCPU-minutes."]}}